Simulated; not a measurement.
{"formula": "NaAgOsCl6", "space_group": "P-31c", "property": "relaxed structure and formation energy", "method": {"name": "r²SCAN", "program": "our DFT code", "known_error": "On oxides and halides in our tests, it missed measured formation enthalpies by 0.07 eV per atom and volumes by 1% on average. Its competing phases and elements may have used any of our builds. Put on one zero, their energies agreed within 0.13 meV per atom in nine of ten, but about one magnetic run in fifty ended in another state."}, "notes": ["A learned potential took the relaxation's first steps, and DFT finished it. No distortion of lower symmetry was looked for, except any that an order of spins or orbitals brings, so the crystal may be unstable against one.", "The values with spin–orbit coupling rest on a further run, with no atom moved and the spins started along c. All the others leave it out. In our tests on six compounds, our DFT code and VASP differed by 0.01 eV per atom on average in the coupling's effect on the formation energy.", "The hull is built from a list of measured and predicted phases of these elements, in the same method. Most of those were relaxed by a learned potential and then loosely by DFT, which in a few left the potential's cell as it was.", "In our tests the cohesive energies of 22 transition metals missed by 0.4 eV per atom on average, and a compound carries its elements' errors in proportion.", "The formation energy is relative to bcc Na, fcc Ag, hcp Os and Cl₂ molecules.", "Our list of phases has no other structure of this formula, so none was compared.", "The magnetic orders were compared without spin–orbit coupling, which is strong on Os, and can change which is lowest.", "r²SCAN can choose the wrong magnetic order, or give one to a crystal that really has none."], "caution": "Some of these results are doubtful; see the notes after them.", "values": {"formation_energy_eV_per_atom": -0.944, "energy_above_hull_meV_per_atom": 24, "cohesive_energy_eV_per_atom": 3.15, "band_gap_eV": 0.21, "gap_is_direct": true, "least_direct_gap_eV": 0.21, "density_g_per_cm3": 4.16, "volume_Å3_per_atom": 23.66, "magnetic_order": "antiferromagnetic", "kind_of_order_is_decided_in_this_method": true, "net_moment_μB_per_formula_unit": 0.0, "formation_energy_with_spin_orbit_eV_per_atom": -0.954, "band_gap_with_spin_orbit_eV": 0.25, "dimensions_of_bonding": 3, "is_polar": false, "nearest_neighbours_Å": {"Os–Cl": 2.35, "Na–Cl": 2.72, "Ag–Cl": 2.76}, "neighbours": {"Na": "6 Cl at 2.72 Å [NaCl₆ octahedron, angles 76 to 97°]", "Ag": "6 Cl at 2.76 Å [AgCl₆ octahedron, angles 86 to 94°]", "Os": "6 Cl at 2.35 Å [OsCl₆ octahedron]", "Cl": "1 Os at 2.35 Å, 1 Na at 2.72 Å and 1 Ag at 2.76 Å"}, "shortest_distances_of_other_pairs_Å": {"Na–Os": 3.8}, "lowest_mixture_of_other_formulas": [{"formula": "Ag2OsCl6", "space_group": "P-1", "share_of_atoms": 0.5, "formation_energy_eV_per_atom": -0.64, "structure_is_from": "our own calculations"}, {"formula": "Na2OsCl6", "space_group": "P2_1/c", "share_of_atoms": 0.5, "formation_energy_eV_per_atom": -1.297, "structure_is_from": "Alexandria"}], "energy_above_that_mixture_meV_per_atom": 24}, "structure": {"cell": {"a": 6.58, "c": 11.357}, "sites": [["Na", "2c", "1/3", "2/3", 0.25], ["Ag", "2b", 0, 0, 0], ["Os", "2d", "2/3", "1/3", 0.25], ["Cl", "12i", 0.0438, 0.3756, 0.6296]], "relaxed_in": "r²SCAN", "before_relaxation": {"source": "a calculated one from the Alexandria database", "space_group": "P-31c", "cell": {"a": 6.672, "c": 11.393}, "sites": [["Na", "2c", "1/3", "2/3", 0.25], ["Ag", "2b", 0, 0, 0], ["Os", "2d", "2/3", "1/3", 0.25], ["Cl", "12i", 0.0459, 0.379, 0.6298]]}}, "notes_on_the_results": {"notes": ["Through its 6 Cl, Na shares edges with 3 Os, and corners with 6 Ag. Through its 6 Cl, Ag shares corners with 6 Na and 6 Os. Through its 6 Cl, Os shares edges with 3 Na, and corners with 6 Ag.", "A distortion to a lower symmetry strains the crystal by up to 0.6% and shifts atoms by up to 0.04 Å, which is averaged out in the structure that is given.", "The band gap is direct, at M. The valence bands are as high at Γ, to within 0.01 eV.", "Spin–orbit coupling changes the gap by at most a third, and on average narrows the direct gaps by under a third of the least one, so the bands are taken not to be inverted by it.", "Without a U, the gap in r²SCAN of a compound with moments on an open d shell can be several times too narrow."]}, "run_times": {"relaxation_and_ground_state": ["The learned potential PET-MAD, first guess at the structure, which DFT may not use (18 atoms): 15 s on 4 vCPUs (AMD EPYC).", "Our DFT code, r²SCAN single point, 3 runs (18 atoms): from 9 s (48 k-points, light settings) to 21 s (32 k-points, spin-polarised) on 4 vCPUs (Intel Xeon), summing to 48 s.", "Our DFT code, r²SCAN single point, 16 runs (spin-polarised): from 10 s (18 atoms, 48 k-points, light settings) to 2.0 min (36 atoms, 54 k-points) on 16 vCPUs (Intel Xeon), summing to 9.4 min.", "Our DFT code, r²SCAN relaxation, 4 runs (spin-polarised): from 27 s (18 atoms, 144 k-points, 5 steps) to 74 s (36 atoms, 24 k-points, 6 steps) on 16 vCPUs (Intel Xeon), summing to 3.5 min.", "Our DFT code, r²SCAN single point, 2 runs (18 atoms, 48 k-points, spin-polarised, light settings): 24 to 28 s each on 4 vCPUs (Intel Xeon).", "Our DFT code, r²SCAN single point (18 atoms, 48 k-points, spin-polarised, light settings): 12 s on 16 vCPUs (Intel Xeon).", "Our DFT code, r²SCAN single point with band energies, 3 runs (18 atoms, spin-polarised): from 16 s (32 k-points, bands at 11 k-points) to 75 s (96 k-points, bands at 21 k-points) on 16 vCPUs (Intel Xeon), summing to 2.8 min.", "Our DFT code, r²SCAN+SOC single point with band energies, 2 runs (18 atoms, 32 k-points): 63 s (with a search for the band edges over many further k-points) and 74 s (bands at 11 k-points) on 16 vCPUs (Intel Xeon).", "Together these used 5.0 vCPU-hours."]}}